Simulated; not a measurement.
{"step": "NH3* + Cl* → NH2* + HCl*", "face": "Mo(321)", "about": "Part of a network of reactions for the thermal atomic layer deposition of Mo on itself. The slab was cut from the crystal at rev-vdW-DF2's lattice (a = 3.149 Å), and is 8.2 Å thick, with its lowest 45% of atoms held. It has narrow (110) terraces, between close-packed steps. In rev-vdW-DF2's tests of this slab with Cl, CO and an adatom, a finer k-mesh than the energies' moved an energy of adsorption by up to 0.02 eV (0.9%), a wider cell (where the site was the same) by 0.010 eV (0.5%), and more held layers by 0.007 eV (0.4%), where the percentages are of those energies' mean size.", "method": "Plane-wave PAW DFT in our DFT code. rev-vdW-DF2 made the structures and vibrations, from starts that learned potentials proposed, and r²SCAN+rVV10, optB88-vdW and RPBE are single points on those structures. optB88-vdW is close kin to rev-vdW-DF2, so their agreement shows little, and RPBE has no dispersion, so it binds large fragments too weakly. A star marks what is adsorbed. Each fragment is alone in its cell on a clean face, where a film that grows is crowded and rough. Energies are electronic, with no zero-point energy unless they say so. The slab is Mo66, with its lowest 30 atoms held, in a cell of 1.11 nm² by 25 Å, with a dipole correction. Its k-mesh is 2×2 shifted for structures and 3×3 for energies, which are extrapolated from a Gaussian smearing of 0.2 eV. Each energy had a search for lower electronic states. rev-vdW-DF2's also tested for a magnet, and the other methods have spin only where it found one. Wavenumbers are with the slab held still, so by the reduced mass the stretch of a bond to one of its atoms is too low, by up to about half where that atom is much the lighter. Reactants and products are each at their lowest found, and apart, from runs that aren't among those timed here. Atoms count as bonded within 1.22 times the sum of their covalent radii plus 0.1 Å, and hollows of different stacking aren't told apart.", "search": "The learned potential PET-MAD began 36 scans and 80 guesses with the bonds half made, and refined the lowest, which it also tried at 24 other places. Another learned potential climbed from 32 copies of the lowest tops. DFT tried 3 of the lowest paths, and a lower one may exist. Moves between sites and conformers are taken to be faster than the step. One calculator jumped between all these structures, which is the likely cause of any warning on its trajectory's energy.", "known_errors": ["Against 15 barriers of small molecules on Ru, Rh, Ir and NiAl, derived from measurements (three are those of functionals that match molecular beams, one of them RPBE), the mean absolute error was 0.41 eV (46% of the mean size) in rev-vdW-DF2, 0.50 (55%) in r²SCAN+rVV10, 0.35 (39%) in optB88-vdW and 0.16 (18%) in RPBE. On average rev-vdW-DF2 put the 7 from the gas 0.56 eV (77%) too low, the 5 splittings on the surface 0.29 eV (31%) too low and the 3 recombinations 0.28 eV (22%) too high. In rev-vdW-DF2, 29 differences between them of over 0.2 eV (0.87 on average) were 58% off, and 86% had the right sign. So rev-vdW-DF2 missed our pass mark (0.2 eV and 25%, with differences under 50% off and 85% right in sign). RPBE met it. Trends between faces are barely tested. No measured case had a halogen, a precursor or a large ligand, or was on Mo or a silicide.", "A random 162 steps were searched again on PET-MAD alone, about three times as hard and from another seed. In rev-vdW-DF2 its top was over 0.1 eV lower (about 14% of a typical barrier) in 24, and that much higher in 11. Only 10 of the lower ones were converged saddles that lead to the products, and those were at most 0.5 eV lower.", "As a test of the program alone, VASP made r²SCAN+rVV10 single points on the same structures for 1099 steps of smaller fragments without spin. Its barriers differed from our DFT code's by a mean 0.004 eV (0.6% of their mean size), and by at most 0.03."], "outcome": "The top is a saddle that was converged on DFT's forces, with a negative curvature along its mode. DFT relaxations from its two sides gave the structures before and after it. Those could stop at 0.05 eV/Å, so either may be a shelf and no true minimum.", "top_above_the_reactants_eV": {"r²SCAN+rVV10": 2.37, "optB88-vdW": 2.25, "RPBE": 2.36}, "reaction_energy_eV": {"rev-vdW-DF2": 1.47, "r²SCAN+rVV10": 1.53, "optB88-vdW": 1.5, "RPBE": 1.55, "range": "0.08 eV, 5% of their mean size (0.06 eV without RPBE)", "signs": "agree"}, "rates": {"about": "By transition-state theory, at kT/h over the highest in free energy of the top and the two sides, with no tunnelling, diffusion or count of equivalent paths. Where two fragments meet, a constant is per site, and is to be multiplied by both coverages. The adsorbate's atoms vibrate harmonically on a rigid slab, with imaginary modes and those under 50 cm⁻¹ raised to that, which understates the entropy of what is loosely bound.", "°C": [200, 300, 400], "forward": {"rev-vdW-DF2_zero_point_change_to_the_top_eV": -0.15, "rev-vdW-DF2_prefactor_over_the_top_at_300_°C_per_s": "3.1e+12", "log10_rate_constant_per_s": {"rev-vdW-DF2": [-9.7, -5.8, -3.0], "r²SCAN+rVV10": [-11.2, -7.1, -4.1], "optB88-vdW": [-10.0, -6.0, -3.2], "RPBE": [-11.1, -7.0, -4.0], "range": [1.5, 1.3, 1.1], "range_without_RPBE": [1.5, 1.3, 1.1]}}, "backward": {"rev-vdW-DF2_zero_point_change_to_the_top_eV": -0.02, "rev-vdW-DF2_prefactor_over_the_top_at_300_°C_per_s": "4.9e+12", "log10_rate_constant_per_s": {"rev-vdW-DF2": [4.8, 6.2, 7.2], "r²SCAN+rVV10": [3.9, 5.5, 6.6], "optB88-vdW": [4.8, 6.2, 7.2], "RPBE": [4.2, 5.7, 6.8], "range": [0.9, 0.7, 0.6], "range_without_RPBE": [0.9, 0.7, 0.6]}}}, "in_rev-vdW-DF2": {"apart": {"NH3*": "N to 1 Mo", "Cl*": "Cl to 2 Mo", "HCl*": "Cl to 2 Mo", "NH2*": "N to 2 Mo"}, "along_the_path": {"before": {"eV_against_the_top_on_the_structures_mesh": -2.19, "parting_N1–H2_Å": 1.03, "forming_H2–Cl5_Å": 2.82, "bonded": "N to 1 Mo; Cl to 2 Mo"}, "top": {"eV_against_the_top_on_the_structures_mesh": 0.0, "parting_N1–H2_Å": 2.26, "forming_H2–Cl5_Å": 1.32, "bonded": "N to 2 Mo; Cl to 1 Mo"}, "after": {"eV_against_the_top_on_the_structures_mesh": -0.06, "parting_N1–H2_Å": 3.15, "forming_H2–Cl5_Å": 1.32, "bonded": "N to 2 Mo; Cl to 1 Mo"}}, "at_the_top": {"bonds_to_the_slab_Å": {"N1–Mo(s)": [2.2], "Cl5–Mo(s)": [2.72]}, "own_bonds_Å": {"N1–H3": 1.03, "N1–H4": 1.03, "H2–Cl5": 1.32}, "bader_charge_e": -0.56, "bader_charges_e": {"N1": -1.22, "H2": 0.31, "H3": 0.34, "H4": 0.34, "Cl5": -0.33}, "work_function_eV": {"clean": 4.45, "with_it": 3.84}, "d_band_centre_of_the_bonded_atoms_when_clean_eV": -0.18, "largest_move_of_a_slab_atom_Å": 0.11, "wavenumbers_cm-1": "328i 22 91 111 136 291 369 439 586 658 668 1480 2530 3294 3381", "structure_Å": "N1 0.00 0.00 1.42; H2 0.29 1.78 2.79; H3 -0.93 0.09 1.85; H4 0.56 -0.63 2.01; Cl5 0.71 2.98 2.42; Mo(s) -0.13 -0.76 -0.64; Mo(s) 0.79 1.60 0.09"}}, "run_times": ["a search for a fragment's poses with the learned potential PET-MAD (70 atoms): 137 s on 16 vCPUs (AMD EPYC).", "a search for a step's saddles with the learned potential PET-MAD (71 atoms): 2,771 s on 16 vCPUs (AMD EPYC).", "rev-vdW-DF2 search for a saddle and its ends in our DFT code, with the learned potential PET-MAD choosing the steps, 2 runs (71 atoms): 934 to 2,018 s each on 16 vCPUs (AMD EPYC).", "rev-vdW-DF2 relaxation of a slab in our DFT code (66 atoms): 29 s on 16 vCPUs (AMD EPYC).", "rev-vdW-DF2 single point on a slab in our DFT code, with a search for lower electronic states, 3 runs (66 to 71 atoms): 16 to 431 s each on 16 vCPUs (AMD EPYC).", "r²SCAN+rVV10 single point on a slab in our DFT code, with a search for lower electronic states, 2 runs (66 to 71 atoms): 117 to 240 s each on 16 vCPUs (AMD EPYC).", "optB88-vdW single point on a slab in our DFT code, with a search for lower electronic states, 2 runs (66 to 71 atoms): 36 to 80 s each on 16 vCPUs (AMD EPYC).", "RPBE single point on a slab in our DFT code, with a search for lower electronic states, 2 runs (66 to 71 atoms): 34 to 53 s each on 16 vCPUs (AMD EPYC).", "searches for saddles and their ends with a learned potential, and not DFT (71 atoms): 37 s on one shared H100.", "rev-vdW-DF2 force constants of an adsorbate by finite differences in our DFT code (71 atoms): 593 s on 16 vCPUs (AMD EPYC)."]}